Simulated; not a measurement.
{"formula": "Ca4RuIn", "space_group": "C2/c", "property": "relaxed structure and formation energy", "method": {"name": "r²SCAN", "program": "dft", "known_error": "On alloys and other crystals with few anions or none in our tests, it missed measured formation enthalpies by 0.05 eV per atom and volumes by 1.5% on average. Its competing phases and elements may have used any of our builds. Put on one zero, their energies agreed within 0.13 meV per atom in nine of ten, but about one magnetic run in fifty ended in another state."}, "notes": ["A learned potential took the relaxation's first steps, and DFT finished it. No distortion of lower symmetry was looked for, except any that an order of spins or orbitals brings, so the crystal may be unstable against one.", "The hull is built from a list of measured and predicted phases of these elements, in the same method. Most of those were relaxed by a learned potential and then loosely by DFT, which in a few left the potential's cell as it was.", "In our tests the cohesive energies of 22 transition metals missed by 0.4 eV per atom on average, and a compound carries its elements' errors in proportion.", "The states at the Fermi level are averaged over about 0.1 eV.", "A label such as Ca1 counts that element's sites, in the structure's order.", "The formation energy is relative to fcc Ca, hcp Ru and tetragonal In.", "Our list of phases has no other structure of this formula, so none was compared."], "structure": {"cell": {"a": 9.239, "b": 14.248, "c": 5.537, "beta": 107.73}, "sites": [["Ca", "8f", 0.118, 0.1705, 0.0645], ["Ca", "8f", 0.2024, 0.4286, 0.3523], ["Ru", "4e", 0, 0.001, 0.25], ["In", "4e", 0, 0.6355, 0.25]], "relaxed_in": "r²SCAN", "before_relaxation": {"source": "a calculated one from the Alexandria database", "space_group": "C2/c", "cell": {"a": 9.241, "b": 14.156, "c": 5.675, "beta": 108.3}, "sites": [["Ca", "8f", 0.1157, 0.1702, 0.0625], ["Ca", "8f", 0.2067, 0.4274, 0.353], ["Ru", "4e", 0, 0.0014, 0.25], ["In", "4e", 0, 0.6325, 0.25]]}}, "values": {"formation_energy_eV_per_atom": -0.18, "energy_above_hull_meV_per_atom": 78, "cohesive_energy_eV_per_atom": 3.02, "band_gap_eV": 0.0, "states_at_fermi_level_per_eV_per_atom": 0.42, "unenhanced_sommerfeld_coefficient_mJ_per_K2_per_mol_of_atoms": 0.99, "density_g_per_cm3": 3.6, "volume_Å3_per_atom": 28.93, "magnetic_order": "none", "dimensions_of_bonding": 3, "is_polar": false, "nearest_neighbours_Å": {"Ru–Ru": 2.77, "Ca–Ru": 2.96, "Ca–In": 3.27}, "neighbours": {"Ca1": "2 Ru at 2.96 and 3.01 Å, 2 In at 3.27 and 3.40 Å and 8 Ca at 3.42 to 3.99 Å", "Ca2": "2 Ru at 3.12 and 3.15 Å, 3 In (1 at 3.41, 1 at 3.42 and 1 at 3.44 Å) and 8 Ca at 3.44 to 3.99 Å", "Ru": "2 Ru at 2.77 Å and 8 Ca at 2.96 to 3.15 Å", "In": "10 Ca at 3.27 to 3.44 Å"}, "lowest_mixture_of_other_formulas": [{"formula": "Ca8In3", "space_group": "P-1", "share_of_atoms": 0.611, "formation_energy_eV_per_atom": -0.423, "structure_is_from": "the Materials Project"}, {"formula": "Ca", "share_of_atoms": 0.222}, {"formula": "Ru", "share_of_atoms": 0.167}], "energy_above_that_mixture_meV_per_atom": 78}, "notes_on_the_results": {"notes": ["No lower state came from starting with parallel or opposed spins."]}, "run_times": {"relaxation_and_ground_state": ["The learned potential PET-MAD, first guess at the structure, which DFT may not use (12 atoms): 10 s on 4 vCPUs (Intel Xeon).", "r²SCAN single point, 3 runs (12 atoms): from 19 s (128 k-points, light settings) to 47 s (36 k-points, spin-polarised) on 4 vCPUs (AMD EPYC), summing to 87 s.", "r²SCAN single point, 7 runs: from 15 s (12 atoms, 288 k-points) to 40 s (24 atoms, 56 k-points, spin-polarised, light settings) on 16 vCPUs (AMD EPYC), summing to 3.0 min.", "r²SCAN relaxation (12 atoms, 120 k-points, 5 steps): 16 s on 16 vCPUs (AMD EPYC).", "r²SCAN single point with band energies (12 atoms, 147 k-points, bands at 188 k-points): 26 s on 16 vCPUs (AMD EPYC).", "Together these used 65 vCPU-minutes."]}}